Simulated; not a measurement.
{"formula": "WCrB", "space_group": "Pnma", "property": "electric field gradients and quadrupole couplings", "method": {"name": "r²SCAN", "program": "dft", "known_error": "In our tests on 74 crystals, 83 quadrupole couplings of various elements lay typically 10% from the measured ones, and within 25% four times in five, though small ones can be far off."}, "notes": ["The gradients are for atoms at rest. Vzz is the tensor's principal value of largest size. A coupling is the size of eQVzz/h, for the isotope's tabulated quadrupole moment Q (Stone, IAEA, INDC(NDS)-0833, 2021).", "Spin–orbit coupling is left out, which can move the gradients at and beside W. In our tests it moved some heavy elements' by next to nothing, and Bi's in Bi₂Se₃ by over half.", "We haven't compared a gradient at W with measurement, so the known error doesn't cover it.", "The remaining notes are on the crystal's structure and ground state.", "r²SCAN puts the magnetic metals Cr, Fe and Co too low in energy beside many of their compounds, so one that has been made can seem unstable, most of all where that element is among its competing phases."], "caution": "Some of these results are doubtful; see the notes after them.", "structure": {"cell": {"a": 5.895, "b": 3.054, "c": 7.112}, "sites": [["W", "4c", 0.0313, 0.25, 0.1712], ["Cr", "4c", 0.1393, 0.25, 0.5565], ["B", "4c", 0.2637, 0.25, 0.8582]], "relaxed_in": "r²SCAN", "starting_structure": "a calculated one from the Alexandria database"}, "values": {"sites": {"W": {"Vzz_1e21_V_per_m2": 5.45, "asymmetry": 0.4}, "Cr": {"Vzz_1e21_V_per_m2": 2.14, "asymmetry": 0.17, "isotope": "53Cr", "quadrupole_coupling_size_MHz": 7.77, "highest_NQR_line_MHz": 3.9}, "B": {"Vzz_1e21_V_per_m2": 0.32, "asymmetry": 0.27, "Vzz_axis": "at 74° to its shortest bond (to Cr)", "isotope": "11B", "quadrupole_coupling_size_MHz": 0.316, "highest_NQR_line_MHz": 0.16}}}, "ground_state": {"method": "r²SCAN", "program": "dft", "energy_above_hull_meV_per_atom": 17, "magnetic_order": "none"}, "notes_on_the_results": {"notes": ["By Löwdin's projections, B's p orbital along the axis of Vzz holds 0.93 electrons, and the two across it 0.94 each on average. These counts move charge from anions to cations, so they compare only between sites with like neighbours, and to about 0.03 electron. In our tests an imbalance of under 0.2 electron followed the gradient poorly.", "At W and Cr, a coarser mesh of k-points may change the gradient by up to a quarter, or by 0.04 × 10²¹ V/m² where it is small."]}, "run_times": {"this_property": ["r²SCAN single point with electric field gradients (12 atoms, 1,440 k-points): 15 s on 16 vCPUs (AMD EPYC).", "r²SCAN single point with electric field gradients (12 atoms, 660 k-points): 23 s on 4 vCPUs (AMD EPYC).", "r²SCAN single point (12 atoms, 660 k-points): 34 s on 4 vCPUs (AMD EPYC).", "Together these used 7.8 vCPU-minutes."]}}